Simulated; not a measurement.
{"material": "amorphous Y₂Hf₂O₇", "nominal_atomic_percent": {"Hf": 18.18, "O": 63.64, "Y": 18.18}, "how_its_cells_were_made": "The learned potential PET-MAD-S 1.6 cooled 6 melts of about 99 atoms (starting temperature 4300 to 4500 K) at 98 to 860 K/ps, with its pressure corrected to DFT's, to 45% of their starting temperature, and then to 300 K in a few ps. VASP, in r²SCAN+rVV10 without spin, then relaxed each glass's atoms and volume at 0 K. Springs kept the hot anions from pairing. So fast a quench leaves more disorder than a real glass has, and the composition may really crystallise or unmix.", "cell": "Number 4 of 6. One cell's values scatter about the glass's.", "atoms_in_the_cell": {"Hf": 18, "O": 63, "Y": 18}, "structure": {"method": "A learned potential's quench, last relaxed in r²SCAN+rVV10 by our DFT code.", "cubic_cell_side_angstrom": 11.098, "positions_angstrom": {"Hf": [[3.41, 3.85, 10.98], [2.22, 10.06, 4.74], [5.33, 9.81, 8.26], [1.07, 2.02, 4.38], [2.73, 9.39, 0.05], [7.28, 7.44, 2.16], [6.23, 2.37, 0.94], [3.25, 1.56, 2.06], [3.82, 3.78, 5.45], [5.1, 2.09, 8.17], [7.66, 0.14, 6.54], [10.06, 2.02, 7.23], [1.71, 6.15, 10.07], [9.99, 5.87, 7.72], [0.12, 8.81, 9.54], [8.42, 10.05, 3.63], [5.66, 4.89, 3.16], [7.34, 3.94, 6.12]], "O": [[1.59, 0.62, 2.94], [6.61, 9.41, 3.02], [8.41, 9.57, 5.56], [0.41, 9.33, 4.56], [7.53, 0.66, 4.46], [3.37, 2.79, 7.36], [9.68, 9.55, 10.64], [6.6, 6.32, 9.59], [1.63, 4.12, 9.87], [3.75, 5.02, 3.68], [8.67, 4.29, 4.63], [6.63, 8.4, 0.54], [0.79, 9.25, 7.68], [3.35, 5.42, 6.68], [4.88, 7.94, 7.27], [3.82, 8.24, 1.41], [2.14, 2.46, 0.67], [6.26, 3.81, 8.05], [0.66, 2.01, 8.34], [4.05, 10.27, 3.85], [9.04, 2.46, 8.96], [3.0, 7.9, 4.71], [5.45, 2.37, 6.02], [10.58, 6.69, 5.93], [6.81, 0.56, 0.22], [8.14, 2.15, 6.43], [9.0, 8.23, 3.04], [3.41, 11.06, 0.83], [5.83, 10.35, 6.16], [7.19, 9.47, 8.82], [10.13, 1.2, 11.08], [3.88, 5.51, 9.51], [9.53, 0.23, 2.62], [3.07, 9.72, 6.56], [6.74, 3.16, 2.94], [1.05, 6.15, 8.12], [4.6, 9.21, 10.11], [2.31, 8.02, 9.59], [4.06, 0.34, 8.54], [10.93, 3.11, 3.17], [4.45, 3.42, 1.58], [10.38, 1.64, 5.23], [5.97, 5.87, 1.45], [9.85, 4.97, 9.55], [8.05, 5.43, 7.3], [10.57, 4.05, 6.88], [1.11, 9.01, 1.29], [1.7, 0.65, 5.76], [0.11, 7.09, 10.7], [5.26, 1.04, 2.26], [0.61, 6.22, 2.96], [9.43, 0.05, 7.61], [9.72, 7.82, 8.39], [2.84, 5.71, 0.7], [6.2, 6.83, 3.8], [6.62, 0.74, 8.22], [5.03, 2.77, 10.22], [7.86, 3.25, 0.38], [1.64, 3.77, 5.29], [1.27, 10.46, 10.09], [5.69, 4.79, 5.36], [3.41, 2.22, 4.05], [8.68, 6.74, 0.9]], "Y": [[10.81, 4.97, 4.55], [4.91, 6.98, 10.96], [0.12, 11.06, 1.24], [5.31, 0.87, 4.45], [1.99, 0.14, 7.91], [2.69, 6.75, 2.8], [8.46, 0.37, 9.85], [5.32, 5.83, 7.8], [2.54, 7.61, 6.97], [8.9, 2.32, 3.54], [10.3, 8.82, 6.25], [8.13, 7.88, 10.05], [10.8, 2.99, 10.28], [5.47, 10.17, 1.2], [10.58, 7.51, 1.7], [1.63, 4.03, 7.59], [5.15, 8.58, 4.91], [7.77, 4.33, 9.65]]}}, "density": {"method": "The volume that VASP's r²SCAN+rVV10 gave after the learned potential's quench.", "known_error": "It was 4% from the measured density (root mean square) in 45 oxide glasses and dense films.", "g_per_cm3": 7.07}, "thermal_conductivity": {"method": "Calculated by the harmonic theory of Allen and Feldman, in r²SCAN+rVV10 without spin, by our plane-wave PAW DFT code. That relaxed the cell's atoms again at its volume, to 0.003 eV/Å, and found its force constants by perturbation theory, at 500 eV and Γ. They were interpolated to 4×4×4 wavevectors, with the long-ranged forces of the Born charges. A mode's diffusivity sums its couplings to the others by the heat flux, and we gave that sum's delta function a Gaussian's standard deviation of 1.1 meV, which is four spacings of the lower half of the modes. The modes have Bose–Einstein statistics, and the structure is frozen at every temperature. Anharmonicity, the long free paths of sound waves, any electrons' heat and a film's interfaces are left out.", "known_error": "It usually reads low, and it failed its check on films. For about 55 bulk oxide glasses at room temperature, it gave a median 0.8 of the measured value, and 0.65 to 1.1 for eight in ten. About a quarter of those were measured as diffusivities, which we multiplied by our own heat capacities. For 19 oxide and nitride films the median was 0.8 too, but that range was 0.5 to 1.6, and it predicted the changes between one laboratory's films no better than assuming none. In–Zn and In–Ga–Zn oxides read 0.45 to 0.75, and no oxide of Hf or Zr could be checked. Other temperatures are nearly unchecked, and the cold values can be much lower still, as Si₃N₄'s was at 100 K.", "at_300_k_w_per_m_k": 0.766, "along_x_y_and_z_at_300_k_w_per_m_k": [0.816, 0.762, 0.719], "by_temperature_w_per_m_k": {"100 K": 0.394, "150 K": 0.539, "200 K": 0.643, "250 K": 0.716, "300 K": 0.766, "400 K": 0.827, "500 K": 0.86, "600 K": 0.88}}, "dielectric_response": {"method": "Perturbation theory in r²SCAN+rVV10 by our DFT code, on a shifted 2×2×2 mesh, with the ions' part from the harmonic modes at Γ. One soft mode can dominate that part in a cell.", "known_error": "These weren't themselves checked against measurements. In 356 oxide cells both constants were a median 2% above those of a method in VASP, whose static constant erred by about 25% against measured oxides. That one was 1.6 to 1.8 times too high for five of nine films with much La or Zr, and only 0.4 to 0.6 of the four highest measured constants, those of Nb₂O₅, SrTa₂O₆, LaLuO₃ and a bismuth borate.", "electronic_dielectric_constant": 3.98, "static_dielectric_constant": 17.0, "mean_born_charges_e": {"Hf": 4.67, "O": -2.42, "Y": 3.81}}, "notes_on_the_results": {"remarks": ["1 of the 6 melts showed Bragg peaks at first, and ended amorphous only when cooled again, faster."]}, "run_times": ["r²SCAN+rVV10 relaxation, perturbation theory with a field and Allen–Feldman sums in our DFT code (99 atoms): 737 s on 16 vCPUs (AMD EPYC)."]}